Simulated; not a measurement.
{"formula": "RbAs", "space_group": "P2_12_12_1", "property": "lattice thermal conductivity", "of": {"temperature_K": 300}, "method": {"name": "the phonons' Boltzmann equation with three-phonon, four-phonon and isotope scattering, and wave-like tunnelling between branches, on forces from r²SCAN+rVV10", "program": "The DFT code, phono3py 4.13 and FourPhonon 1.3, with our own scripts for the force constants", "known_error": "In our test of r²SCAN near 300 K on 44 crystals that are bonded in three dimensions, it lay typically 13% above single crystals' measured values and 50% above polycrystals', and one in ten was off by a factor of 2."}, "notes": ["The conductivity is a mean over directions, for the perfect lattice as it is at 0 K, whether or not that survives to this temperature.", "The force constants were fitted to the forces in 86 randomly displaced supercells, with Born charges found by perturbation theory with r²SCAN.", "The strongest bonds set the cubic forces' share, which says little of a loosely held atom.", "The carriers' medians are weighted by the heat that each mode carries, and that of the free path needn't be the product of the other two. These medians follow whichever modes still carry the heat, so more scattering can raise them.", "Branches are counted from the lowest at each wavevector.", "The phonons' mesh has 495 wavevectors, and a listed mode's share of the heat is that of all its equivalent wavevectors together. The modes nearest Γ also stand for the longer waves that the mesh misses, so their shares, and those of the lowest frequencies, depend on the mesh.", "Tunnelling between branches is in the conductivity, and is left out of the shares of the heat and of the medians.", "An element's sites are numbered in the order in which the structure lists them.", "Wavevectors q are in the reciprocal axes of the conventional cell."], "caution": "The crystal's structure or ground state is in some doubt; see the notes after the results.", "values": {"conductivity_W_per_m_K": 0.57, "conductivity_by_axis_W_per_m_K": {"a": 0.82, "b": 0.43, "c": 0.46}, "isotopically_pure_conductivity_W_per_m_K": 0.57, "conductivity_in_100_nm_grains_W_per_m_K": 0.49, "conductivity_by_axis_within_one_100_nm_grain_W_per_m_K": {"a": 0.73, "b": 0.36, "c": 0.39}, "frequency_below_which_heat_is_carried_in_100_nm_grains_cm-1": {"50%": 31, "90%": 87}, "percent_of_heat_by_the_lowest_three_branches_in_100_nm_grains": 54, "lattice_thermal_diffusivity_mm2_per_s": 0.47, "isochoric_heat_capacity_MJ_per_m3_K": 1.2, "heat_carriers": {"median_free_path_nm": 7.2, "median_speed_km_per_s": 1.1, "median_lifetime_ps": 5.8, "percent_of_heat_capacity_that_carries_half_the_heat": 1.7}, "frequency_below_which_heat_is_carried_cm-1": {"50%": 26, "90%": 81}, "percent_of_heat_by_frequency_cm-1": {"0 to 20": 39, "20 to 40": 31, "40 to 60": 12, "60 to 80": 7, "80 to 100": 5, "100 to 120": 2, "over 120": 4}, "percent_of_heat_by_branch": {"1": 17, "2": 22, "3": 22, "4": 6, "5": 5, "6": 4, "7 to 48": 25}, "modes_that_carry_the_most_heat": [{"branch": 3, "at": "q = (0, 1/9, 0)", "equivalent_wavevectors": 2, "frequency_cm-1": 15, "speed_km_per_s": 2.6, "lifetime_ps": 34, "percent_of_heat": 3.2}, {"branch": 3, "at": "q = (1/11, 0, 0)", "equivalent_wavevectors": 2, "frequency_cm-1": 14, "speed_km_per_s": 3.0, "lifetime_ps": 28, "percent_of_heat": 2.8}, {"branch": 2, "at": "q = (1/11, 0, 0)", "equivalent_wavevectors": 2, "frequency_cm-1": 9, "speed_km_per_s": 1.8, "lifetime_ps": 66, "percent_of_heat": 2.3}, {"branch": 2, "at": "q = (0, 0, 1/5)", "equivalent_wavevectors": 2, "frequency_cm-1": 10, "speed_km_per_s": 1.8, "lifetime_ps": 48, "percent_of_heat": 2.2}, {"branch": 2, "at": "q = (1/11, 1/9, 1/5)", "equivalent_wavevectors": 8, "frequency_cm-1": 15, "speed_km_per_s": 1.6, "lifetime_ps": 18, "percent_of_heat": 1.8}, {"branch": 2, "at": "q = (1/11, 1/9, 0)", "equivalent_wavevectors": 4, "frequency_cm-1": 12, "speed_km_per_s": 1.6, "lifetime_ps": 30, "percent_of_heat": 1.7}, {"branch": 3, "at": "q = (1/11, 0, 1/5)", "equivalent_wavevectors": 4, "frequency_cm-1": 21, "speed_km_per_s": 2.5, "lifetime_ps": 12, "percent_of_heat": 1.6}, {"branch": 3, "at": "q = (0, 0, 1/5)", "equivalent_wavevectors": 2, "frequency_cm-1": 15, "speed_km_per_s": 2.5, "lifetime_ps": 18, "percent_of_heat": 1.5}], "heat_capacity_weighted_anharmonic_linewidth_percent_of_frequency": 3.5, "cubic_forces_at_classical_thermal_displacements_percent_of_harmonic": 27, "four_phonon_percent_of_heat_carrying_phonons_scattering": 10, "tunnelling_percent_of_conductivity": 20}, "structure": {"cell": {"a": 6.56, "b": 6.88, "c": 11.98}, "sites": [["Rb", "4a", 0.0959, 0.1122, 0.4153], ["Rb", "4a", 0.1723, 0.3378, 0.78], ["As", "4a", 0.0913, 0.5727, 0.5286], ["As", "4a", 0.1738, 0.1811, 0.1086]], "relaxed_in": "r²SCAN+rVV10", "starting_structure": "a measured one from the Crystallography Open Database"}, "ground_state": {"method": "r²SCAN+rVV10", "program": "dft", "energy_above_hull_meV_per_atom": 0, "magnetic_order": "none"}, "notes_on_the_results": {"notes": ["The conductivity would be 10% higher without four-phonon scattering, and 1% lower in the relaxation-time approximation.", "Our own correction for the longest sound waves, which phono3py's mesh samples poorly, gives 9% of the conductivity.", "The grains' walls are taken to scatter every phonon. The conductivity in grains includes 0.11 W/(m K) of tunnelling, which was calculated again with the walls' scattering added to the modes' widths. The values by axis within one grain include tunnelling.", "Tunnelling isn't calculated again for the mean values without four-phonon scattering and with one isotope of each element, but is held at 0.11 W/(m K).", "By the fitted force constants, the lowest optical mode at Γ is 26 cm⁻¹, moving the atoms mostly along b, with 50% of its kinetic energy on As (26% on As2 and 24% on As1) and 50% on Rb (33% on Rb1 and 17% on Rb2); and the lowest mode of the waves that double the cell, at q = (0, 0, 1/2), is 17 cm⁻¹, moving the atoms mostly along b, with 54% of its kinetic energy on Rb (28% on Rb1 and 27% on Rb2) and 46% on As (23% on As2 and 23% on As1). Under 40 cm⁻¹ the fit can be off by tens of cm⁻¹, and can hide a weak instability. A mode can be low because its atoms are heavy, so these shares needn't show which atom is held most loosely.", "A separate calculation of its harmonic spectrum, by frozen waves, found no imaginary mode at its own wavevectors.", "The remaining notes are on the crystal's structure and ground state.", "At its size, the gap in r²SCAN+rVV10 is typically 20 to 40% too narrow, by our tests, and can be under half the real one."]}, "run_times": {"this_property": ["Drawing of randomly displaced supercells: 1 s on 4 vCPUs (Intel Xeon).", "r²SCAN+rVV10 single point, 2 runs (80 atoms, 6 k-points): 3 to 4 s each on one H100 GPU.", "r²SCAN+rVV10 single point, 59 runs: from 23 s (48 atoms, 6 k-points) to 9.1 min (80 atoms, 6 k-points) on 4 vCPUs, summing to 99 min.", "r²SCAN+rVV10 single point, 29 runs: from 10 s (48 atoms, 6 k-points) to 55 s (80 atoms, 2×2×2 k-mesh) on 16 vCPUs, summing to 11 min.", "r²SCAN DFPT permittivity and Born charges with their ground state (16 atoms, 48 k-points, further k-points of its own for the field's response): 3.3 min on 4 vCPUs (Intel Xeon 6975P-C).", "phono3py and FourPhonon, phonon Boltzmann transport with three-phonon scattering and randomly sampled four-phonon processes, after a fit of force constants to given forces (16 atoms, 495 three-phonon q-points): 3.2 min on 16 vCPUs (Intel Xeon).", "Together these used 11 vCPU-hours and 7 s of an H100."]}}